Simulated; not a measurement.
{"formula": "V2WMo", "space_group": "P4/mmm", "property": "Bader charges", "method": {"name": "r²SCAN, with Bader's analysis of the density", "program": "our DFT code", "known_error": "In our tests on over 100 crystals, our DFT code's and VASP's mean charges of an element differed by 0.01 e in the median, and by about 0.3 e at most, in perchlorates, where our DFT code's match a calculation with all the electrons."}, "notes": ["A Bader charge is not an oxidation state: in a salt it's usually smaller, and in an alloy it also counts how the atoms share the space.", "Our own script averages the atoms' charges, and gives any maximum of the density on a bond between two like atoms of a non-metal or metalloid to those atoms.", "Electrons between the atoms, as in an electride, count as an atom's unless the density has a maximum there.", "The values leave out spin–orbit coupling."], "structure": {"cell": {"a": 4.329, "c": 3.061}, "sites": [["V", "2e", 0, 0.5, 0.5], ["W", "1a", 0, 0, 0], ["Mo", "1c", 0.5, 0.5, 0]], "relaxed_in": "r²SCAN", "starting_structure": "a calculated one from the Alexandria database"}, "values": {"mean_charges_e": {"V": 0.69, "W": -0.86, "Mo": -0.52}, "mean_basin_volumes_Å3": {"V": 10.4, "W": 19.2, "Mo": 17.4}}, "ground_state": {"method": "r²SCAN", "program": "our DFT code", "energy_above_hull_meV_per_atom": 8, "magnetic_order": "none"}, "run_times": {"this_property": ["Our DFT code, r²SCAN single point with Bader charges (4 atoms, 3,630 k-points): 30 s on 4 vCPUs (Intel Xeon)."]}}